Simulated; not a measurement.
{"formula": "HfTi6Bi", "space_group": "Amm2", "property": "altermagnetism and spin splitting", "method": {"name": "r²SCAN", "program": "dft", "known_error": "Its classing of a given order agreed with a second analysis for all 137 antiferromagnets in our tests, so it is as sure as the calculated order and structure."}, "notes": ["The values leave out spin–orbit coupling.", "The remaining notes are on the crystal's structure and ground state.", "r²SCAN can give a metal moments that are too large, or that the real one lacks, and can choose the wrong order."], "structure": {"cell": {"a": 4.731, "b": 6.573, "c": 9.753}, "sites": [["Hf", "2a", 0, 0, 0], ["Ti", "2a", 0, 0, 0.5055], ["Ti", "2b", 0.5, 0, 0.2094], ["Ti", "4d", 0, 0.2183, 0.252], ["Ti", "4e", 0.5, 0.226, 0.4779], ["Bi", "2b", 0.5, 0, 0.7378]], "relaxed_in": "r²SCAN", "starting_structure": "a calculated one from the Alexandria database"}, "values": {"is_altermagnet": false, "largest_spin_moment_within_a_sphere_μB": 1.05}, "ground_state": {"method": "r²SCAN", "program": "dft", "energy_above_hull_meV_per_atom": 69, "magnetic_order": "antiferromagnetic"}, "notes_on_the_results": {"notes": ["In the calculated order, spins are opposed in all of the Ti3–Ti3 pairs at 2.87 Å and in all of the Ti4–Ti4 pairs at 2.97 Å. An element's sites are numbered as they come in the structure. The real crystal's pattern can be another.", "It isn't an altermagnet, since a translation takes one spin's atoms to the other's, which makes the two spins' bands the same at every k-point. None of the orders that were searched is one."]}}